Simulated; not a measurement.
{"formula": "ZnBeTe2", "space_group": "Pna2_1", "property": "effective masses", "method": {"name": "r²SCAN+rVV10 without spin–orbit coupling or phonons, as the bare bands' conductivity masses, averaged over each edge's carriers at 300 K", "program": "The DFT code and BoltzTraP2 26.3.1", "known_error": "In our tests against HSE06 with spin–orbit coupling, r²SCAN's mean masses were 8% off for the electrons of 12 semiconductors and 13% off for the holes of nine, which were mostly too light."}, "notes": ["A carrier's mass is the harmonic mean over directions.", "The distance to the next band is the least at one k-point, among the states within 0.1 eV of the edge.", "Spin–orbit coupling on its heavy atoms can change the masses markedly.", "The remaining notes are on the crystal's structure and ground state.", "The gap in r²SCAN+rVV10 is typically 20 to 30% too narrow, by our tests.", "With spin–orbit coupling a gap in r²SCAN+rVV10 is usually too narrow, so it needn't be nearer the real one than the gap without."], "values": {"electron_mass_mₑ": 0.47, "electron_masses_by_direction_mₑ": {"along b": 0.25, "along c": 0.68, "along a": 1.1}, "electron_density_of_states_mass_mₑ": 1.9, "effective_density_of_conduction_states_at_300_K_per_cm3": 6.7e+19, "conduction_bottom_at": "Γ", "distance_to_the_next_conduction_band_eV": 0.0, "hole_mass_mₑ": 0.65, "hole_masses_by_direction_mₑ": {"along a": 0.55, "along b": 0.57, "along c": 0.97}, "hole_density_of_states_mass_mₑ": 0.98, "effective_density_of_valence_states_at_300_K_per_cm3": 2.4e+19, "valence_top_at": "Γ", "distance_to_the_next_valence_band_eV": 0.0}, "structure": {"cell": {"a": 7.128, "b": 8.268, "c": 6.81}, "sites": [["Zn", "4a", 0.0863, 0.1241, 0], ["Be", "4a", 0.0787, 0.6257, 0.0017], ["Te", "4a", 0.071, 0.6132, 0.6414], ["Te", "4a", 0.0955, 0.1368, 0.6142]], "relaxed_in": "r²SCAN+rVV10", "starting_structure": "a calculated one from the Alexandria database"}, "ground_state": {"method": "r²SCAN+rVV10", "program": "dft", "energy_above_hull_meV_per_atom": 10, "magnetic_order": "none"}, "run_times": {"this_property": ["r²SCAN+rVV10 single point with band energies, 6 runs (16 atoms, 36 k-points): from 13 s (bands at 36 k-points) to 54 s (bands at 320 k-points) on 16 vCPUs (AMD EPYC), summing to 3.5 min.", "BoltzTraP2, band interpolation and Boltzmann transport (16 atoms, 7 bands, 713 irreducible k-points): 24 s on 4 vCPUs (AMD EPYC).", "Together these used 58 vCPU-minutes."]}}